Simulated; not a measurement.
{"formula": "BaTi(AsO4)2", "space_group": "C2/m", "property": "phonon spectrum", "method": {"name": "harmonic phonons by finite displacements in r²SCAN", "program": "Our DFT code for the forces and phonopy 4.13 for the interpolation, with our own scripts for the force constants and sums", "known_error": "In our tests of r²SCAN, 11 of 136 crystals with a measured structure had an imaginary mode, and in 7 crystals whose lowest mode was at 20i to 73i cm⁻¹, VASP's lay within 9 cm⁻¹ of it."}, "notes": ["The force constants are from frozen waves at 6 distinct wavevectors, on a superlattice that is at least 9 Å across.", "The LO–TO splitting is from Born charges and ε∞ found by perturbation theory in our DFT code with r²SCAN.", "The optical frequencies at Γ are without the shift of the longitudinal modes.", "The zone's boundary is listed only where a wave doubles the cell.", "The dispersion's lines are in the reciprocal axes of the conventional cell, and run from Γ up to the wave that doubles the primitive cell. A point with * is interpolated, which is least sure for the lowest branches, and can make a real mode imaginary. At ζ = 0 the longitudinal modes have their shift for that direction. On a superlattice under 10 Å across, a low mode with * can be off by half or more, as one was in our test of HfVGe.", "A negative frequency is an imaginary one.", "Wavevectors q are in the reciprocal axes of the conventional cell.", "The remaining notes are on the crystal's structure and ground state.", "In a wide-gap oxide of Ti, V, Nb, Ta, Mo or W, the gap in r²SCAN is typically 0 to 15% below the measured edge of absorption, by our tests."], "caution": "Some of these results are doubtful; see the notes after them.", "values": {"has_imaginary_modes": true, "most_imaginary_frequency_cm-1": -38, "most_imaginary_at": "q = (1, 0, 1/2)", "highest_frequency_cm-1": 977, "optical_frequencies_at_gamma_cm-1": [52, 72, 105, 122, 127, 130, 155, 186, 186, 215, 238, 249, 265, 306, 320, 336, 337, 378, 382, 383, 405, 433, 438, 498, 512, 735, 766, 778, 801, 853, 889, 890, 946], "highest_longitudinal_frequency_at_gamma_cm-1": 961, "frequencies_at_zone_boundary_cm-1": {"q = (1, 0, 1/2)": [-38, 82, 83, 89, 114, 115, 116, 125, 135, 164, 194, 198, 220, 253, 261, 262, 264, 295, 311, 348, 363, 407, 409, 421, 451, 460, 484, 559, 736, 765, 783, 859, 876, 883, 888, 964], "q = (0, 0, 1/2)": [-4, 50, 57, 59, 83, 86, 106, 138, 151, 157, 173, 203, 225, 226, 258, 268, 289, 330, 338, 349, 377, 381, 383, 402, 441, 452, 511, 552, 736, 766, 778, 801, 885, 891, 940, 946], "q = (1/2, 1/2, 0)": [17, 54, 72, 92, 104, 110, 135, 137, 170, 172, 214, 219, 236, 238, 250, 267, 274, 308, 310, 338, 365, 378, 382, 442, 461, 473, 480, 523, 760, 781, 792, 861, 867, 879, 891, 962], "q = (1, 0, 0)": [37, 58, 81, 92, 92, 102, 115, 136, 149, 160, 188, 194, 223, 253, 263, 264, 281, 286, 310, 351, 359, 406, 410, 427, 436, 449, 501, 554, 736, 765, 783, 865, 868, 882, 888, 969], "q = (1/2, 1/2, 1/2)": [57, 62, 70, 90, 103, 115, 134, 146, 160, 174, 203, 216, 236, 240, 258, 267, 271, 304, 312, 339, 365, 375, 382, 443, 456, 474, 486, 522, 760, 784, 792, 859, 863, 875, 894, 960]}, "dispersion_cm-1": {"(ζ, 0, 0)": {"ζ = 0": [0, 0, 0, 52, 75, 105, 122, 127, 130, 155, 186, 188, 215, 238, 265, 306, 313, 326, 337, 368, 378, 382, 383, 405, 438, 475, 512, 519, 735, 766, 801, 848, 867, 890, 946, 952], "ζ = 1/2*": [39, 52, 62, 74, 83, 87, 120, 130, 145, 150, 175, 213, 230, 232, 259, 267, 292, 321, 323, 331, 391, 392, 407, 411, 449, 450, 495, 553, 736, 765, 789, 859, 869, 889, 900, 977], "ζ = 1": [37, 58, 81, 92, 92, 102, 115, 136, 149, 160, 188, 194, 223, 253, 263, 264, 281, 286, 310, 351, 359, 406, 410, 427, 436, 449, 501, 554, 736, 765, 783, 865, 868, 882, 888, 969]}, "(0, ζ, 0)": {"ζ = 0": [0, 0, 0, 69, 72, 105, 122, 130, 135, 155, 186, 186, 215, 238, 249, 306, 320, 336, 337, 378, 382, 383, 400, 405, 433, 457, 498, 512, 766, 778, 801, 853, 887, 889, 890, 946], "ζ = 1/2*": [16, 55, 82, 95, 112, 114, 139, 150, 166, 180, 192, 221, 228, 243, 249, 272, 291, 303, 322, 345, 353, 361, 385, 449, 459, 460, 493, 517, 769, 780, 788, 854, 875, 875, 894, 955], "ζ = 2/3*": [-17, 49, 89, 91, 110, 119, 136, 148, 175, 181, 194, 195, 226, 236, 248, 278, 296, 299, 309, 344, 356, 367, 394, 443, 444, 471, 493, 535, 755, 775, 786, 858, 870, 878, 890, 960], "ζ = 1": [37, 58, 81, 92, 92, 102, 115, 136, 149, 160, 188, 194, 223, 253, 263, 264, 281, 286, 310, 351, 359, 406, 410, 427, 436, 449, 501, 554, 736, 765, 783, 865, 868, 882, 888, 969]}, "(0, 0, ζ)": {"ζ = 0": [0, 0, 0, 52, 72, 105, 127, 130, 152, 155, 186, 191, 215, 238, 249, 265, 306, 325, 337, 349, 378, 382, 383, 405, 438, 452, 512, 551, 735, 766, 778, 801, 886, 890, 940, 946], "ζ = 1/4*": [26, 29, 45, 51, 68, 97, 121, 132, 153, 155, 177, 200, 218, 234, 252, 267, 298, 328, 337, 349, 378, 381, 383, 403, 440, 452, 512, 551, 736, 766, 778, 801, 885, 890, 940, 946], "ζ = 1/2": [-4, 50, 57, 59, 83, 86, 106, 138, 151, 157, 173, 203, 225, 226, 258, 268, 289, 330, 338, 349, 377, 381, 383, 402, 441, 452, 511, 552, 736, 766, 778, 801, 885, 891, 940, 946]}}, "density_of_states": {"bin_width_cm-1": 50, "percent_of_modes": [3, 9, 11, 8, 9, 8, 8, 8, 5, 6, 3, 0, 0, 0, 1, 7, 1, 10, 1, 3], "percent_imaginary": 0.3}, "mean_frequency_cm-1": null, "zero_point_energy_meV_per_atom": null, "vibrational_entropy_J_per_K_mol_atoms": null, "isochoric_heat_capacity_J_per_K_mol_atoms": null}, "structure": {"cell": {"a": 8.374, "b": 5.444, "c": 7.82, "beta": 94.44}, "sites": [["Ba", "2a", 0, 0, 0], ["Ti", "2c", 0, 0, 0.5], ["As", "4i", 0.3702, 0, 0.7053], ["O", "4i", 0.226, 0, 0.5433], ["O", "4i", 0.3118, 0, 0.9032], ["O", "8j", 0.0134, 0.2477, 0.3175]], "relaxed_in": "r²SCAN", "starting_structure": "a calculated one from the Materials Project"}, "ground_state": {"method": "r²SCAN", "program": "our DFT code", "energy_above_hull_meV_per_atom": 0, "magnetic_order": "none"}, "notes_on_the_results": {"notes": ["There are imaginary modes at 2 of the 6 wavevectors that were calculated. The lowest calculated mode is 38i cm⁻¹ at q = (1, 0, 1/2). It has 64% of its kinetic energy on Ba and 34% on O, and moves the atoms mostly along b. Ba moves furthest. So the crystal would distort at 0 K, unless zero-point motion prevents it. Heat can make such a structure stable, which harmonic phonons can't show.", "The sums over the modes don't count as values, since they need every mode to be real. With every imaginary mode, which is 0.3% of all, taken as a real one of the same size, the sums over the zone give a mean frequency of 388 cm⁻¹, a zero-point energy of 72.2 meV per atom, and at 298 K an entropy of 21.3 and a heat capacity of 18.3 J/(K·mol of atoms). The lowest gap in the spectrum runs from 560 to 735 cm⁻¹."]}, "run_times": {"this_property": ["Our DFT code, r²SCAN single point, 27 runs (12 atoms, 128 k-points): 23 to 34 s each on 4 vCPUs (AMD EPYC), summing to 13 min.", "Our DFT code, r²SCAN single point, 74 runs (24 atoms, 64 k-points): 17 to 29 s each on 16 vCPUs (AMD EPYC), summing to 25 min.", "Our DFT code, r²SCAN DFPT permittivity and Born charges with their ground state (12 atoms, 48 k-points, further k-points of its own for the field's response): 12 s on 16 vCPUs (AMD EPYC).", "phonopy, phonon spectrum and thermal properties from given force constants (12 atoms): 4 s on 4 vCPUs (AMD EPYC).", "phonopy, phonon density of states from given force constants (12 atoms): 2 s on 4 vCPUs (AMD EPYC).", "phonopy, phonon dispersion from given force constants (12 atoms): 2 s on 4 vCPUs (AMD EPYC).", "Together these used 7.7 vCPU-hours."]}}